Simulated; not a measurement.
{"formula": "Mn7SbO8(AsO4)", "space_group": "Imma", "property": "orbital make-up of the electronic states", "method": {"name": "r²SCAN+U (U = 1.7 eV on Mn), with Löwdin's projections of the states", "program": "our DFT code", "known_error": "In our tests on eleven compounds of Cr to Ni, VASP's U, which acts on other orbitals than our DFT code's, gave the d states 1 to 9 points more of the valence edge, in one made the lowest empty state another band's, and moved the d states' centre up by up to 0.4 eV and the anion's p down by up to 0.6 in the five where those were compared, while another choice of orbitals often changes a share by 10 to 60% of itself."}, "notes": ["Our DFT code projects the states on free atoms' orbitals, made orthogonal by Löwdin's method, and our own script averages over energy, so counts and shares are approximate.", "A shell's centre is the mean energy of the middle 80% of its filled states, over all its element's atoms, and its marks are the means around their 10% and 90% points. Its count includes its share of the bonds, so a formally empty shell has one too.", "What a shell has below the lowest energy that is counted, as in the 2s bands of N, O and F, is left out, so its count can be short.", "Energies are from the valence-band top, and states are counted down to −12 eV, or −17 for Sb 5s and As 4s. A shell may have gaps between its marks, so its centre is a mean and needn't be a level. Weight in a distant band can pull a mark far out, and the centre too.", "The U lowers the filled states of the shell that it acts on and raises the empty ones, so these figures depend on its size.", "The shares of the highest filled and the lowest empty state are means over any states that are degenerate with them. Those within 0.3 eV can differ, since a flatter band nearby can outweigh that state.", "These states are calculated without spin–orbit coupling, which would split Sb 5p.", "The remaining notes are on the crystal's structure and ground state.", "A non-collinear magnetic order, of which none was calculated, may be lower.", "In our tests on oxides of divalent Mn or Ni, the gap in r²SCAN with a U was mostly too narrow, by up to 1.8 eV.", "r²SCAN+U can choose the wrong magnetic order, or give one to a crystal that really has none."], "caution": "Some of these results are doubtful; see the notes after them.", "values": {"filled_shells": {"Mn 3d": {"electrons_per_atom": 5.2, "centre_eV": -2.97, "lower_mark_eV": -5.4, "upper_mark_eV": -0.9}, "Sb 5s": {"electrons_per_atom": 0.7, "centre_eV": -9.54, "lower_mark_eV": -9.6, "upper_mark_eV": -7.7}, "Sb 5p": {"electrons_per_atom": 1.1, "centre_eV": -6.45, "lower_mark_eV": -7.1, "upper_mark_eV": -3.8}, "As 4s": {"electrons_per_atom": 0.5, "centre_eV": -11.03, "lower_mark_eV": -11.2, "upper_mark_eV": -8.8}, "As 4p": {"electrons_per_atom": 1.2, "centre_eV": -7.35, "lower_mark_eV": -7.8, "upper_mark_eV": -4.3}, "O 2p": {"electrons_per_atom": 5.2, "centre_eV": -4.47, "lower_mark_eV": -7.2, "upper_mark_eV": -1.8}}, "shares_within_0.3_eV_of_the_valence_band_top_percent": {"Mn 3d": 53, "O 2p": 43, "the rest": 4}, "shares_within_0.3_eV_of_the_conduction_band_bottom_percent": {"O 2p": 13, "As 4s": 8, "Sb 5s": 6, "Mn 3d": 4, "the rest": 70}, "shares_of_the_highest_filled_state_percent": {"Mn 3d": 55, "O 2p": 39, "the rest": 6}, "shares_of_the_lowest_empty_state_percent": {"O 2p": 10, "As 4s": 8, "Sb 5s": 5, "Mn 3d": 3, "the rest": 75}, "other_spins_edge_below_the_valence_band_top_eV": 0.11, "other_spins_edge_above_the_conduction_band_bottom_eV": 0.04, "top_and_bottom_have_opposite_spins": true}, "structure": {"cell": {"a": 6.143, "b": 18.97, "c": 8.797}, "sites": [["Mn", "4c", 0.25, 0.25, 0.25], ["Mn", "8g", 0.25, 0.0935, 0.25], ["Mn", "8h", 0, 0.0736, 0.631], ["Mn", "8h", 0, 0.1664, 0.9749], ["Sb", "4a", 0, 0, 0], ["As", "4e", 0, 0.25, 0.6206], ["O", "8h", 0, 0.0103, 0.225], ["O", "8h", 0, 0.1715, 0.2163], ["O", "8h", 0, 0.1763, 0.7302], ["O", "8i", 0.23, 0.25, 0.5118], ["O", "16j", 0.2223, 0.077, 0.9949]], "relaxed_in": "r²SCAN+U (U = 1.7 eV on Mn)", "starting_structure": "a measured one from the Crystallography Open Database"}, "ground_state": {"method": "r²SCAN+U", "program": "our DFT code", "energy_above_hull_meV_per_atom": 0, "magnetic_order": "ferrimagnetic", "kind_of_order_is_decided_in_this_method": false}, "notes_on_the_results": {"notes": ["The rest of the states lies in shells that aren't named, such as most elements' outer s, or in no orbital, as between the atoms. At the conduction-band bottom it is so large that the named shells are a poor description. Most metals' empty p shells aren't projected on, so their neighbours' counts and shares take in part of that weight.", "The remaining notes are on the crystal's structure and ground state.", "The magnetic order is undecided, since the lowest states are too close to rank with confidence.", "The gap depends on the order: in r²SCAN+U and on the same k-points, another state, with opposed spins and no net moment, has a gap that is 0.51 eV narrower.", "In its magnetic order, a distortion shifts atoms by up to 0.01 Å, which is averaged out in the structure that is given."]}, "run_times": {"this_property": ["Our DFT code, r²SCAN+U single point with density of states (42 atoms, 5×5×5 k-mesh, 10×10×10 k-mesh for the density of states, spin-polarised): 14 min on 16 vCPUs (AMD EPYC)."]}}